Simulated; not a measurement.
{"property": "energy of a planar fault", "host": "SiC", "host_structure": "6H", "fault": "single Shockley stacking fault (4,2) on (0 0 0 1)", "condition": "2×10²⁰ free electrons per cm³", "series": ["The single Shockley stacking fault (4,2) on (0 0 0 1) in 6H-SiC, by free carriers"], "definition": "The energy is the excess over the perfect crystal, for each unit of the fault's area. The fault's numbers are Zhdanov's, counted towards the Si face. A negative energy means that the faulted crystal lies below the perfect one. The carriers have a uniform background of opposite charge in place of dopants, in the neutral crystal's lattice. The smearing weakens their binding, and a deep level can draw only on the carriers of this short cell.", "method": "r²SCAN, with plane waves and PAW, in a periodic cell of 36 atoms with no vacuum, and one fault in its 45 Å. The stacking defines the structure, so none was searched for. The atoms and the cell relaxed along the normal, keeping the threefold symmetry. The plane waves faded out smoothly about a cutoff of 390 eV, with Gaussian smearing of 0.1 eV, and energies are taken to zero width. It was relaxed on 17×17×1 (generalised) k-points, and its energy is on 33×33×3 (generalised). The DFT code's search for lower electronic states ran on each final structure, and included magnetic ones. HSE06, PBEsol and LDA repeated it as single points on r²SCAN's structures, at 390, 390 and 390 eV. The structures were scaled by 1.000 for PBEsol and 0.994 for LDA, which brings the pure host to that functional's own volume. HSE06 took the coarser mesh, and its energies add r²SCAN's change from that to the finer one. There is no spin–orbit coupling, and no vibration or temperature. Neighbours are listed out to 2.30 Å, or to 1.22 times the nearest one's distance if that is more.", "known_errors": "Against measured intrinsic, I2 and single Shockley faults in 20 semiconductors, the median error was 10% (6 mJ/m²) in r²SCAN, 11% in HSE06, 18% in PBEsol and 29% in LDA. r²SCAN missed by a factor of 1.7 to 4.6 in ZnO, where it was low, and in GaN, InN, BeO, ZnS and ZnSe, where it was high. Other stackings' energies weren't checked. Cells half as long again moved 14 faults' energies by 1.2 mJ/m² (0.5%) on average, and at most by 9 (2.5%). The effect of strain or of carriers hasn't been checked against measurements.", "fault_energy_mJ_per_m2": {"r2SCAN": -9.5, "HSE06": -10.5, "PBEsol": -8.9, "LDA": -8.9}, "agreement": "The methods agree on the sign. They span 1.6, or 17% of their mean size.", "at_the_fault_r2SCAN": {"energy_for_each_cell_of_the_plane_meV": -4.9, "area_of_that_cell_ang2": 8.21, "on_the_coarser_mesh_mJ_per_m2": -9.2, "expansion_along_the_normal_ang": -0.001, "layers_by_cubic_or_hexagonal_stacking": "hcchcchccchchcchcc", "nearest_inequivalent_atoms": [{"element": "C", "height_ang": -4.09, "stacking": "cubic", "neighbours_ang": "4 Si at 1.885", "bader_charge_e": -2.9}, {"element": "Si", "height_ang": -3.47, "stacking": "cubic", "neighbours_ang": "4 C at 1.886", "bader_charge_e": 2.89}, {"element": "C", "height_ang": -1.58, "stacking": "cubic", "neighbours_ang": "4 Si at 1.885", "bader_charge_e": -2.9}, {"element": "Si", "height_ang": -0.95, "stacking": "cubic", "neighbours_ang": "3 C at 1.884, 1 C at 1.890", "bader_charge_e": 2.89}, {"element": "C", "height_ang": 0.94, "stacking": "cubic", "neighbours_ang": "3 Si at 1.885, 1 Si at 1.890", "bader_charge_e": -2.9}, {"element": "Si", "height_ang": 1.56, "stacking": "hexagonal", "neighbours_ang": "3 C at 1.885, 1 C at 1.897", "bader_charge_e": 2.88}, {"element": "C", "height_ang": 3.46, "stacking": "hexagonal", "neighbours_ang": "3 Si at 1.883, 1 Si at 1.897", "bader_charge_e": -2.89}, {"element": "Si", "height_ang": 4.08, "stacking": "cubic", "neighbours_ang": "3 C at 1.883, 1 C at 1.890", "bader_charge_e": 2.9}]}, "perfect_crystal_r2SCAN": {"space_group": "P6_3mc (186)", "unstrained_cell_to_which_the_indices_refer": {"a_ang": 3.079, "b_ang": 3.079, "c_ang": 15.107, "alpha": 90.0, "beta": 90.0, "gamma": 120.0}, "bulk_modulus_at_fixed_shape_and_sites_GPa": 227, "unstrained_gap_eV": 2.4, "atoms": [{"element": "C", "neighbours_ang": "3 Si at 1.884, 1 Si at 1.894", "bader_charge_e": -2.89}, {"element": "Si", "neighbours_ang": "4 C at 1.885", "bader_charge_e": 2.9}, {"element": "C", "neighbours_ang": "4 Si at 1.886", "bader_charge_e": -2.89}, {"element": "Si", "neighbours_ang": "3 C at 1.886, 1 C at 1.894", "bader_charge_e": 2.88}]}, "structure_r2SCAN": {"space_group": "R3m (160)", "cell_ang": [[3.079, 0.0, 0.0], [1.539, 2.666, 0.0], [-1.539, -0.889, 45.32]], "atoms_ang": ["Si 0.000 0.000 0.001", "C 0.000 0.000 1.895", "Si 1.539 0.889 2.520", "C 1.539 0.889 4.408", "Si 3.079 1.777 5.035", "C 3.079 1.777 6.923", "Si 0.000 0.000 7.554", "C 0.000 0.000 9.448", "Si 3.079 1.777 10.074", "C 3.079 1.777 11.961", "Si 1.539 0.889 12.590", "C 1.539 0.889 14.476", "Si 0.000 0.000 15.110", "C 0.000 0.000 17.002", "Si 1.539 0.889 17.630", "C 1.539 0.889 19.515", "Si 3.079 1.777 20.143", "C 3.079 1.777 22.031", "Si 0.000 0.000 22.655", "C 0.000 0.000 24.545", "Si 1.539 0.889 25.173", "C 1.539 0.889 27.070", "Si 0.000 0.000 27.692", "C 0.000 0.000 29.582", "Si 3.079 1.777 30.213", "C 3.079 1.777 32.108", "Si 0.000 0.000 32.733", "C 0.000 0.000 34.621", "Si 1.539 0.889 35.248", "C 1.539 0.889 37.136", "Si 3.079 1.777 37.767", "C 3.079 1.777 39.661", "Si 1.539 0.889 40.287", "C 1.539 0.889 42.175", "Si 0.000 0.000 42.801", "C 0.000 0.000 44.690"]}, "run_times": ["r²SCAN relaxation of the perfect crystal, in the DFT code (12 atoms): 18 s on 8 vCPUs (AMD EPYC).", "r²SCAN relaxation of a fault, with single points of it and of the perfect crystal, in the DFT code (36 atoms): 385 s on 16 vCPUs (Intel Xeon 6975P-C).", "HSE06 single points on r²SCAN's structures, in the DFT code (36 atoms): 1,009 s on 16 vCPUs (AMD EPYC 9755).", "PBEsol search for the perfect crystal's volume, in the DFT code (12 atoms): 4 s on 8 vCPUs (AMD EPYC).", "PBEsol single points on r²SCAN's structures, in the DFT code (36 atoms): 1,422 s on 16 vCPUs (Intel Xeon).", "LDA search for the perfect crystal's volume, in the DFT code (12 atoms): 7 s on 8 vCPUs (AMD EPYC).", "LDA single points on r²SCAN's structures, in the DFT code (36 atoms): 348 s on 16 vCPUs (AMD EPYC 9755)."]}